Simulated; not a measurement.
{"formula": "Y6Pt5Au", "space_group": "Cmmm", "property": "plasma frequency and Fermi velocity", "method": {"name": "r²SCAN", "program": "The DFT code and BoltzTraP2 26.3.1", "known_error": "In our tests on 28 metals, its plasma frequencies missed the measured ones by 13% in the median and were mostly too high, most of all in the magnets Fe and FeSn, at 1.7 and 2.6 times the measured."}, "notes": ["BoltzTraP2 interpolated the bands from 6942 irreducible k-points. The sums over the Fermi surface are at 300 K, without spin–orbit coupling. The plasma frequency is Drude's, unscreened. All electrons are taken to have one mean free path λ, which isn't calculated. Correlations that make electrons heavier are left out."], "structure": {"cell": {"a": 4.944, "b": 14.831, "c": 7.004}, "sites": [["Y", "4k", 0, 0, 0.2447], ["Y", "8n", 0, 0.3311, 0.2475], ["Pt", "2b", 0.5, 0, 0], ["Pt", "4i", 0, 0.1662, 0], ["Pt", "4j", 0, 0.165, 0.5], ["Au", "2c", 0.5, 0, 0.5]], "relaxed_in": "r²SCAN", "starting_structure": "a calculated one from the Alexandria database"}, "values": {"plasma_frequency_eV": 6.16, "rms_fermi_velocity_1e5_m_per_s": 7.6, "resistivity_times_mean_free_path_1e-16_ohm_m2": 10.1, "lowest_plasma_frequency_eV": 6.03, "highest_plasma_frequency_eV": 6.25, "resistivity_times_mean_free_path_along_best_axis_1e-16_ohm_m2": 9.85, "resistivity_times_mean_free_path_along_worst_axis_1e-16_ohm_m2": 10.7}, "ground_state": {"method": "r²SCAN", "program": "dft", "energy_above_hull_meV_per_atom": 74, "magnetic_order": "none"}, "notes_on_the_results": {"notes": ["The plasma frequency is 6.25 eV along a, 6.19 along c and 6.03 along b, with a root mean square of 6.16. On their own k-mesh, these sums have 0.54 states per eV and atom at the Fermi level.", "The resistivity times λ is 9.85 × 10⁻¹⁶ Ω m² along a, 9.90 along c and 10.7 along b, with a harmonic mean of 10.1."]}, "run_times": {"this_property": ["r²SCAN single point with band energies, 20 runs (12 atoms, 200 k-points): from 14 s (bands at 70 k-points) to 81 s (bands at 833 k-points) on 16 vCPUs (Intel Xeon), summing to 15 min.", "BoltzTraP2, band interpolation and Boltzmann transport, 5 runs (12 atoms, 8 bands): from 7 s (70 irreducible k-points) to 37 s (2,498 irreducible k-points) on 4 vCPUs (Intel Xeon), summing to 76 s.", "BoltzTraP2, band interpolation and Boltzmann transport (12 atoms, 8 bands, 6,942 irreducible k-points): 2.6 min on 32 vCPUs (AMD EPYC).", "Together these used 5.5 vCPU-hours."]}}